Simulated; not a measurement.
{"formula": "SnBiSb2", "space_group": "R-3m", "property": "electric field gradients and quadrupole couplings", "method": {"name": "r²SCAN+rVV10", "program": "dft", "known_error": "In our tests on 74 crystals, 83 quadrupole couplings of various elements lay typically 10% from the measured ones, and within 25% four times in five, though small ones can be far off."}, "notes": ["The gradients are for atoms at rest. Vzz is the tensor's principal value of largest size. A coupling is the size of eQVzz/h, for the isotope's tabulated quadrupole moment Q (Stone, IAEA, INDC(NDS)-0833, 2021, and for Bi arXiv:2503.19488). The gradients are calculated with harder PAW data than usual, which can change the gradients at elements other than Bi by about a tenth.", "Spin–orbit coupling is left out, which can move the gradients at and beside Sn, Bi and Sb. In our tests it moved some heavy elements' by next to nothing, and Bi's in Bi₂Se₃ by over half."], "caution": "Some of these results are doubtful; see the notes after them.", "values": {"sites": {"Sn": {"Vzz_1e21_V_per_m2": 0.51, "asymmetry": 0.0}, "Bi": {"Vzz_1e21_V_per_m2": 0.49, "asymmetry": 0.0, "Vzz_axis": "along c", "isotope": "209Bi", "quadrupole_coupling_size_MHz": 5.05, "highest_NQR_line_MHz": 0.842}, "Sb": {"Vzz_1e21_V_per_m2": 0.88, "asymmetry": 0.0, "isotope": "121Sb", "quadrupole_coupling_size_MHz": 11.5, "highest_NQR_line_MHz": 3.45}}}, "structure": {"cell": {"a": 4.387, "c": 21.551}, "sites": [["Sn", "3a", 0, 0, 0], ["Bi", "3b", 0, 0, 0.5], ["Sb", "6c", 0, 0, 0.2538]], "relaxed_in": "r²SCAN+rVV10", "starting_structure": "a calculated one from the Alexandria database"}, "ground_state": {"method": "r²SCAN+rVV10", "program": "dft", "energy_above_hull_meV_per_atom": 33, "magnetic_order": "none"}, "notes_on_the_results": {"notes": ["At Bi, a coarser mesh of k-points changes the gradient by 8%.", "By Löwdin's projections, Bi's p orbital along the axis of Vzz holds 0.97 electrons, and the two across it 0.98 each on average. These counts move charge from anions to cations, so they compare only between sites with like neighbours, and to about 0.03 electron. In our tests an imbalance of under 0.2 electron followed the gradient poorly.", "At Sn and Sb, a coarser mesh of k-points may change the gradient by up to a quarter, or by 0.04 × 10²¹ V/m² where it is small."]}, "run_times": {"this_property": ["r²SCAN+rVV10 single point with electric field gradients, 2 runs (4 atoms, 800 eV cutoff): 26 s (4,000 k-points) and 46 s (8,788 k-points) on 16 vCPUs (AMD EPYC).", "r²SCAN+rVV10 single point (4 atoms, 2,048 k-points): 27 s on 4 vCPUs (Intel Xeon).", "Together these used 21 vCPU-minutes."]}}